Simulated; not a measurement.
{"material": "amorphous SiO₂/largely crystalline HfO₂ with an oxide layer of 50% U and 50% Zr", "family": "dipole layers between amorphous silica and largely crystalline hafnia", "design": {"dopant": "U", "codopant": "Zr", "share": 50}, "added_cations_1e14_per_cm2": {"U": 3.63, "Zr": 3.63}, "method": "Learned potentials made this structure. NEP89 quenched the two films, and PET-MAD relaxed them, and then, with every mass set to 25 u, melted the middle of the stack at 5000 K, held it at 3200 K for 4.5 ps, cooled it to 1400 K in 9 ps and then to 100 K, and relaxed it. r²SCAN at 500 eV (PAW, Γ point, dipole correction) then relaxed it for up to 12 steps, towards 0.12 eV/Å. Atoms tagged 0 stayed where the potentials put them, and those tagged 2 moved as one body. The undoped stacks' and crystalline oxides' values were calculated beforehand in the DFT code, with the same PAW files. A threshold shift is the vacuum step of a blank, which is the same stack with a layer of HfO₂, less this stack's.", "check_against_measurements": "This method missed its check: for six elements, differences between mean shifts were 0.32 V off, where 0.25 was allowed and predicting no change gives 0.44. That supports a large change's direction, and not its size. The other quantities are unchecked. No measured shift was compared for U. No measured shift was compared for Zr.", "limits": "There is no silicon channel, gate metal or fixed charge, and the layer was put at the interface by hand. The potentials have no explicit long-range electrostatics. PET-MAD's energies favour large dipoles more than r²SCAN's do, so it probably exaggerates differences between layers. The slab's free faces can set its gap. The melt's height is fixed by an assumed volume for each oxide, which the added thickness mostly repeats.", "note": "This is one small glass. Its step scatters from glass to glass by 0.6 to 1.2 V, depending on the layer, so only the mean of many is a prediction. A state's shares are as the DFT code divides it among the atoms, and another division would give other shares.", "zero_of_the_shifts": "The blank only adds HfO₂ to HfO₂, which should shift nothing, yet its vacuum step lies 0.26 ± 0.05 V from that of the stack with no layer, for an unknown cause. So the zero of these shifts is unsure by about that much, and those from the blank were mostly more negative than the measured ones. This layer's mean shift is negative from the blank and positive from the stack with no layer, so the calculation doesn't show which way it moves a threshold.", "threshold_shift_of_all_cells_V": {"mean": -0.184, "standard_error": 0.067, "cells": 123, "mean_from_the_stack_with_no_layer": 0.084}, "r2SCAN": {"vacuum_step_hafnia_less_silica_eV": 0.167, "slab_gap_eV": 0.683, "highest_filled_state_shares": {"O": 0.95, "Si": 0.0, "Hf": 0.05, "U": 0.0, "Zr": 0.0}, "lowest_empty_state_shares": {"O": 0.13, "Si": 0.0, "Hf": 0.0, "U": 0.87, "Zr": 0.0}, "threshold_shift_V": -2.553, "largest_force_left_eV_per_angstrom": 0.082, "dopants": {"U": {"effective_coordination_number": 3.75, "oxygen_bond_angstrom": 1.948, "share_of_its_oxygens_on_Si": 0.29, "share_of_its_oxygens_on_Hf": 0.18}, "Zr": {"effective_coordination_number": 5.49, "oxygen_bond_angstrom": 2.101, "share_of_its_oxygens_on_Si": 0.16, "share_of_its_oxygens_on_Hf": 0.63}}, "Si_O_Si_bridges": 43, "oxygens_on_one_Si": 10, "O_O_bonds": 0}, "structure_from_the_learned_potentials": {"cell_angstrom": [10.5, 10.5, 30.0], "elements": "O Si Si Si O O O Si O O O Si Si O Si O Si Si Si O Si O O Si O O O Si Si O O O O O Si O O Si O O Si O O O O Si O O Si O O O O Si O Si O O O Si Si O O Si O O O O O O O O Hf O O Hf O O O O Hf O O Hf Hf O Hf O O O Hf O Hf O O O O O Hf O Hf O O O Hf O O Hf O O Hf Hf O O Hf O O O O Hf Hf O O O O Hf O Hf O O Hf O O O Hf O O O Hf O Hf O O Hf U U O O O O O O O O O Zr U O O O O Zr Zr U O O O Zr O O O O", "tags": "1110001111100100011011100101100111000101100000110010101100000111001000012121221112122112221111122121211122121111212222112211112222121122222211211111111111111111111111111111", "positions_angstrom": [[4.12, 3.399, 12.83], [4.113, 4.274, 11.47], [6.58, 7.186, 9.288], [1.159, 3.825, 6.088], [6.919, 7.622, 6.103], [6.469, 1.469, 6.325], [10.416, 3.933, 9.978], [0.246, 2.662, 10.954], [10.108, 2.902, 12.519], [5.937, 0.533, 10.222], [6.61, 9.991, 12.566], [8.874, 3.632, 6.413], [10.361, 4.846, 8.588], [8.187, 0.99, 11.289], [3.841, 4.795, 5.891], [1.033, 4.197, 7.674], [7.846, 0.888, 7.002], [7.297, 1.403, 10.0], [3.2, 9.342, 10.204], [4.77, 3.497, 5.492], [7.05, 4.556, 10.762], [0.98, 1.256, 14.233], [1.467, 6.9, 19.167], [8.081, 8.376, 6.987], [1.217, 0.791, 8.324], [7.124, 3.045, 10.094], [1.856, 8.238, 7.505], [7.711, 0.705, 12.836], [0.597, 10.471, 9.539], [8.982, 2.022, 6.706], [10.392, 9.069, 8.957], [5.587, 4.984, 11.39], [6.054, 8.176, 10.553], [8.053, 4.647, 11.99], [2.26, 1.358, 7.222], [3.602, 4.779, 7.49], [3.718, 9.927, 8.715], [1.118, 2.502, 13.275], [2.317, 4.683, 5.299], [10.358, 1.23, 10.281], [3.503, 4.056, 14.218], [7.567, 8.204, 8.546], [1.594, 2.268, 6.073], [10.159, 4.002, 5.461], [4.715, 6.122, 5.57], [6.066, 3.047, 6.376], [3.093, 5.499, 11.692], [4.211, 9.721, 11.467], [0.318, 7.854, 7.981], [0.245, 6.421, 8.754], [3.225, 7.743, 10.394], [8.157, 9.908, 6.446], [4.198, 3.368, 15.461], [4.162, 3.597, 8.433], [1.716, 2.477, 11.696], [5.815, 9.737, 11.181], [7.372, 3.883, 5.851], [3.384, 2.216, 8.034], [7.768, 0.681, 8.588], [3.17, 9.232, 7.338], [5.41, 7.195, 6.58], [3.94, 3.645, 10.011], [7.336, 5.847, 9.805], [4.497, 2.574, 16.875], [5.585, 6.609, 8.095], [2.811, 0.039, 6.445], [1.762, 9.979, 10.541], [9.612, 7.793, 6.86], [8.996, 4.578, 7.736], [4.389, 8.449, 6.648], [5.712, 3.369, 7.947], [0.831, 8.849, 17.396], [4.106, 10.472, 24.272], [3.231, 1.598, 17.048], [5.578, 10.473, 22.887], [3.252, 10.486, 20.601], [2.813, 8.73, 24.645], [8.098, 6.972, 22.693], [5.618, 5.994, 16.601], [6.894, 8.748, 21.004], [0.377, 1.678, 19.377], [8.101, 3.472, 22.694], [9.385, 7.496, 18.808], [4.106, 3.473, 24.275], [6.69, 5.226, 23.179], [4.599, 3.693, 18.064], [0.378, 5.141, 19.171], [5.573, 6.974, 22.885], [0.007, 1.722, 24.695], [0.006, 8.724, 24.698], [2.451, 10.363, 17.382], [9.431, 5.293, 20.534], [8.184, 3.436, 20.545], [6.922, 10.307, 19.002], [1.708, 10.484, 19.282], [2.852, 10.474, 22.687], [5.254, 8.722, 24.7], [1.732, 8.661, 21.063], [9.358, 3.472, 24.276], [4.247, 8.61, 20.798], [1.439, 5.227, 23.173], [1.652, 1.75, 21.053], [5.765, 1.571, 16.688], [1.649, 3.493, 19.09], [1.443, 1.725, 23.172], [0.322, 6.976, 22.882], [8.736, 9.545, 16.438], [6.693, 1.723, 23.18], [10.151, 7.801, 14.791], [9.66, 3.282, 18.907], [5.596, 8.667, 19.273], [8.237, 7.028, 20.542], [5.578, 3.474, 22.888], [6.89, 5.161, 20.994], [1.442, 8.725, 23.171], [0.327, 10.475, 22.882], [0.004, 5.224, 24.698], [5.251, 5.224, 24.701], [5.885, 8.806, 17.032], [3.036, 3.385, 20.568], [9.356, 6.974, 24.275], [8.104, 10.467, 22.695], [1.711, 5.215, 21.061], [4.03, 9.965, 18.675], [9.694, 10.465, 19.196], [8.242, 0.059, 20.625], [2.85, 3.475, 22.691], [9.36, 10.471, 24.274], [8.064, 5.226, 24.649], [8.067, 1.725, 24.65], [0.333, 8.772, 19.56], [2.81, 5.229, 24.644], [0.703, 1.055, 17.206], [7.335, 4.177, 15.588], [6.691, 8.724, 23.178], [2.846, 6.983, 22.689], [0.325, 3.476, 22.883], [2.814, 1.726, 24.644], [4.103, 6.975, 24.273], [5.254, 1.723, 24.701], [2.97, 6.906, 20.521], [9.478, 1.785, 20.86], [8.064, 8.723, 24.651], [7.041, 0.105, 17.077], [4.0, 7.246, 12.422], [8.324, 3.767, 13.877], [7.016, 1.776, 21.042], [3.293, 8.817, 16.11], [1.854, 3.784, 14.031], [9.441, 5.246, 14.293], [7.247, 3.956, 18.695], [0.475, 6.272, 12.403], [4.253, 7.05, 18.591], [9.42, 8.705, 21.012], [2.442, 7.936, 13.263], [9.907, 0.856, 15.677], [4.481, 7.362, 16.26], [4.189, 5.137, 20.44], [9.842, 5.377, 17.348], [7.101, 2.176, 13.31], [4.142, 1.743, 20.5], [5.646, 5.22, 19.025], [9.82, 7.809, 16.746], [0.944, 6.342, 14.123], [9.608, 2.889, 15.334], [3.632, 5.68, 14.289], [5.099, 7.786, 13.912], [8.605, 3.714, 17.123], [6.775, 6.969, 19.103], [8.446, 1.583, 17.025], [1.537, 6.366, 15.871], [8.773, 0.356, 13.954]]}, "structure_after_r2SCAN": {"cell_angstrom": [10.5, 10.5, 30.0], "elements": "O Si Si Si O O O Si O O O Si Si O Si O Si Si Si O Si O O Si O O O Si Si O O O O O Si O O Si O O Si O O O O Si O O Si O O O O Si O Si O O O Si Si O O Si O O O O O O O O Hf O O Hf O O O O Hf O O Hf Hf O Hf O O O Hf O Hf O O O O O Hf O Hf O O O Hf O O Hf O O Hf Hf O O Hf O O O O Hf Hf O O O O Hf O Hf O O Hf O O O Hf O O O Hf O Hf O O Hf U U O O O O O O O O O Zr U O O O O Zr Zr U O O O Zr O O O O", "tags": "1110001111100100011011100101100111000101100000110010101100000111001000012121221112122112221111122121211122121111212222112211112222121122222211211111111111111111111111111111", "positions_angstrom": [[4.054, 3.335, 12.799], [4.081, 4.206, 11.456], [6.58, 7.17, 9.27], [1.159, 3.825, 6.088], [6.919, 7.622, 6.103], [6.469, 1.469, 6.325], [10.398, 3.91, 9.953], [0.208, 2.622, 10.904], [10.05, 2.803, 12.451], [5.862, 0.496, 10.169], [6.517, 9.885, 12.506], [8.874, 3.632, 6.413], [10.361, 4.846, 8.588], [8.122, 0.874, 11.228], [3.841, 4.795, 5.891], [1.033, 4.197, 7.674], [7.846, 0.888, 7.002], [7.235, 1.365, 9.981], [3.136, 9.335, 10.177], [4.77, 3.497, 5.492], [7.008, 4.525, 10.742], [0.878, 1.054, 14.108], [1.218, 6.618, 18.907], [8.081, 8.376, 6.987], [1.217, 0.791, 8.324], [7.063, 3.003, 10.094], [1.856, 8.238, 7.505], [7.617, 0.587, 12.761], [0.56, 10.477, 9.522], [8.982, 2.022, 6.706], [10.392, 9.069, 8.957], [5.544, 4.953, 11.392], [5.977, 8.13, 10.506], [8.037, 4.608, 11.938], [2.26, 1.358, 7.222], [3.602, 4.779, 7.49], [3.718, 9.927, 8.715], [1.043, 2.334, 13.217], [2.317, 4.683, 5.299], [10.268, 1.22, 10.21], [3.376, 3.944, 14.182], [7.567, 8.204, 8.546], [1.594, 2.268, 6.073], [10.159, 4.002, 5.461], [4.715, 6.122, 5.57], [6.066, 3.047, 6.376], [3.032, 5.423, 11.595], [4.147, 9.661, 11.446], [0.318, 7.854, 7.981], [0.245, 6.421, 8.754], [3.127, 7.726, 10.321], [8.157, 9.908, 6.446], [4.078, 3.253, 15.408], [4.162, 3.597, 8.433], [1.665, 2.372, 11.636], [5.742, 9.694, 11.119], [7.372, 3.883, 5.851], [3.384, 2.216, 8.034], [7.768, 0.681, 8.588], [3.17, 9.232, 7.338], [5.41, 7.195, 6.58], [3.955, 3.578, 10.002], [7.292, 5.814, 9.785], [4.355, 2.3, 16.735], [5.585, 6.609, 8.095], [2.811, 0.039, 6.445], [1.725, 10.001, 10.532], [9.612, 7.793, 6.86], [8.996, 4.578, 7.736], [4.389, 8.449, 6.648], [5.712, 3.369, 7.947], [0.662, 8.623, 17.138], [3.86, 10.167, 24.026], [3.102, 1.299, 16.747], [5.332, 10.168, 22.641], [3.034, 10.198, 20.397], [2.567, 8.425, 24.398], [7.852, 6.667, 22.446], [5.386, 5.701, 16.443], [6.679, 8.471, 20.762], [0.19, 1.385, 19.174], [7.856, 3.168, 22.447], [9.116, 7.311, 18.488], [3.86, 3.168, 24.028], [6.444, 4.921, 22.932], [4.378, 3.33, 18.007], [0.215, 4.814, 19.008], [5.327, 6.669, 22.638], [-0.239, 1.417, 24.449], [-0.24, 8.419, 24.451], [2.302, 10.099, 17.176], [9.189, 5.045, 20.279], [7.967, 3.121, 20.334], [6.74, 9.998, 18.755], [1.514, 10.188, 19.053], [2.607, 10.169, 22.44], [5.008, 8.417, 24.454], [1.5, 8.362, 20.811], [9.112, 3.168, 24.029], [4.028, 8.308, 20.574], [1.194, 4.922, 22.926], [1.462, 1.443, 20.812], [5.646, 1.339, 16.497], [1.477, 3.173, 18.852], [1.197, 1.42, 22.925], [0.076, 6.671, 22.636], [8.604, 9.292, 16.217], [6.447, 1.418, 22.934], [9.903, 7.655, 14.446], [9.479, 3.009, 18.728], [5.396, 8.401, 19.079], [8.036, 6.767, 20.292], [5.332, 3.169, 22.641], [6.631, 4.827, 20.739], [1.196, 8.42, 22.924], [0.081, 10.17, 22.635], [-0.241, 4.919, 24.451], [5.005, 4.919, 24.454], [5.7, 8.508, 16.789], [2.866, 3.076, 20.325], [9.11, 6.669, 24.028], [7.858, 10.162, 22.448], [1.46, 4.917, 20.796], [3.85, 9.689, 18.45], [9.49, 10.197, 18.97], [8.031, -0.219, 20.393], [2.605, 3.17, 22.444], [9.115, 10.166, 24.027], [7.818, 4.921, 24.402], [7.821, 1.42, 24.403], [0.112, 8.512, 19.304], [2.565, 4.924, 24.397], [0.568, 0.827, 17.038], [7.211, 4.021, 15.423], [6.446, 8.418, 22.931], [2.6, 6.678, 22.442], [0.08, 3.171, 22.636], [2.568, 1.421, 24.397], [3.857, 6.67, 24.026], [5.009, 1.418, 24.454], [2.722, 6.635, 20.295], [9.272, 1.492, 20.649], [7.818, 8.418, 24.404], [6.905, -0.184, 16.855], [3.939, 7.169, 12.295], [8.252, 3.604, 13.778], [6.797, 1.476, 20.772], [3.12, 8.548, 15.898], [1.746, 3.632, 13.969], [9.357, 5.091, 14.227], [7.042, 3.661, 18.476], [0.324, 6.067, 12.103], [4.002, 6.792, 18.355], [9.218, 8.396, 20.764], [2.335, 7.82, 13.064], [9.759, 0.556, 15.568], [4.276, 7.094, 16.15], [3.941, 4.877, 20.234], [9.653, 5.109, 17.181], [6.973, 2.03, 13.218], [3.95, 1.429, 20.291], [5.454, 4.917, 18.885], [9.767, 7.442, 16.505], [0.73, 6.259, 13.828], [9.452, 2.671, 15.183], [3.469, 5.579, 14.229], [5.001, 7.649, 13.767], [8.437, 3.458, 16.993], [6.534, 6.684, 18.89], [8.295, 1.308, 16.837], [1.131, 6.303, 15.664], [8.71, 0.182, 13.799]]}, "run_times": ["melt and quench of 2 cells with the learned potential PET-MAD, 64 runs (172 atoms): 4,223 to 6,069 s each on 4 vCPUs (AMD EPYC).", "r²SCAN relaxation, 127 runs (172 atoms): 439 to 5,403 s each on 16 vCPUs (AMD EPYC, Intel Xeon).", "HSE06 single point, 4 runs (172 atoms): 706 to 1,193 s each on 16 vCPUs (AMD EPYC, Intel Xeon)."]}